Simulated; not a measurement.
{"formula": "Sc7SnS5", "space_group": "Cmcm", "property": "Mössbauer parameters", "of": {"nucleus": "119Sn"}, "method": {"name": "r²SCAN", "program": "dft", "known_error": "In our tests its isomer shifts missed 27 measured ones by 0.12 mm/s on average, and its splittings were typically a quarter off, and too large for tin(II)."}, "notes": ["The parameters are for atoms at rest. Velocities are for the γ ray of 23.87 keV. The splitting has the sign of eQVzz, for the excited level's tabulated quadrupole moment Q of −132 mb (Stone, IAEA, INDC(NDS)-0833, 2021).", "The isomer shift is against CaSnO₃ or SnO₂, from the density at the nucleus by a straight line that is fitted to the measured shifts of 27 sites. How well it ranks similar crystals hasn't been tested.", "Spin–orbit coupling is left out, which can move the gradients at and beside Sn. In our tests it moved some heavy elements' by next to nothing, and Bi's in Bi₂Se₃ by over half."], "structure": {"cell": {"a": 3.697, "b": 12.249, "c": 21.977}, "sites": [["Sc", "4c", 0, 0.4916, 0.25], ["Sc", "8f", 0, 0.0934, 0.6126], ["Sc", "8f", 0, 0.1762, 0.173], ["Sc", "8f", 0, 0.3611, 0.5354], ["Sn", "4c", 0, 0.8066, 0.25], ["S", "4a", 0, 0, 0], ["S", "8f", 0, 0.2746, 0.0714], ["S", "8f", 0, 0.4543, 0.6393]], "relaxed_in": "r²SCAN", "starting_structure": "a calculated one from the Alexandria database"}, "values": {"sites": {"Sn": {"isomer_shift_mm_per_s": 1.82, "quadrupole_splitting_mm_per_s": -0.59, "Vzz_1e21_V_per_m2": 6.83, "asymmetry": 0.49, "Vzz_axis": "along a"}}}, "ground_state": {"method": "r²SCAN", "program": "dft", "energy_above_hull_meV_per_atom": 14, "magnetic_order": "none"}, "notes_on_the_results": {"notes": ["By Löwdin's projections, Sn's valence shell holds 1.45 s and 3.44 p electrons, of which the p orbital along the axis of Vzz holds 1.04 electrons, and the two across it 1.20 each on average. These counts move charge from anions to cations, so they compare only between sites with like neighbours, and to about 0.03 electron. In our tests an imbalance of under 0.2 electron followed the gradient poorly. In a few test crystals an s electron was worth about +3.6 mm/s of shift, and a p electron −0.4."]}, "run_times": {"this_property": ["r²SCAN single point with electric field gradients, 2 runs (26 atoms): 19 s (160 k-points) and 26 s (300 k-points) on 16 vCPUs (AMD EPYC).", "r²SCAN single point (26 atoms, 216 k-points): 50 s on 16 vCPUs (Intel Xeon).", "Together these used 25 vCPU-minutes."]}}